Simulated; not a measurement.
{"formula": "MgCu2Au", "space_group": "Pmmn", "property": "electric field gradients and quadrupole couplings", "method": {"name": "r²SCAN", "program": "dft", "known_error": "These runs use's own PAW data, which differ from the ground state's."}, "notes": ["The gradients are for atoms at rest. Vzz is the tensor's principal value of largest size. A coupling is the size of eQVzz/h, for the isotope's tabulated quadrupole moment Q (Stone, IAEA, INDC(NDS)-0833, 2021).", "Spin–orbit coupling is left out, which can move the gradients at and beside Au. In our tests it moved some heavy elements' by next to nothing, and Bi's in Bi₂Se₃ by over half."], "caution": "Some of these results are doubtful; see the notes after them.", "structure": {"origin_choice": 2, "cell": {"a": 4.432, "b": 5.484, "c": 4.738}, "sites": [["Mg", "2a", 0.25, 0.25, 0.1626], ["Cu", "4e", 0.25, 0.5007, 0.6591], ["Au", "2b", 0.25, 0.75, 0.1807]], "relaxed_in": "r²SCAN", "starting_structure": "a calculated one from the Open Quantum Materials Database"}, "values": {"sites": {"Mg": {"Vzz_1e21_V_per_m2": 0.25, "asymmetry": 0.23, "isotope": "25Mg", "quadrupole_coupling_size_MHz": 1.2, "highest_NQR_line_MHz": 0.355}, "Cu": {"Vzz_1e21_V_per_m2": 0.96, "asymmetry": 0.9, "isotope": "63Cu", "quadrupole_coupling_size_MHz": 5.1, "highest_NQR_line_MHz": 2.88}, "Au": {"Vzz_1e21_V_per_m2": 6.81, "asymmetry": 0.65, "Vzz_axis": "along b (towards a neighbouring Mg)", "isotope": "197Au", "quadrupole_coupling_size_MHz": 90.0, "highest_NQR_line_MHz": 48.0}}}, "ground_state": {"method": "r²SCAN", "program": "dft", "energy_above_hull_meV_per_atom": 92, "magnetic_order": "none"}, "notes_on_the_results": {"notes": ["At Au, a coarser mesh of k-points changes the gradient by 9%.", "By Löwdin's projections in the DFT code, Au's d orbitals hold 9.78 electrons, and dxy + dx²−y² − (dxz + dyz)/2 − dz² is −0.01, with z along the axis of Vzz. These counts move charge from anions to cations, so they compare only between sites with like neighbours, and to about 0.03 electron. A positive imbalance makes Vzz more positive, but uneven p orbitals, which aren't counted, often outweigh it.", "The gradient at Au is less sure than the known error says. Those of linear gold(I) were 11 to 38% too small, and those of square-planar gold(III) up to 1.9 mm/s off, most of all where the measured one is near zero.", "At Mg and Cu, a coarser mesh of k-points may change the gradient by up to a quarter, or by 0.04 × 10²¹ V/m² where it is small.", "Where the asymmetry is near 1, Vzz's sign and axis say little."]}, "run_times": {"this_property": ["r²SCAN single point with electric field gradients (8 atoms, 3,432 k-points): 80 s on 4 vCPUs (Intel Xeon).", "r²SCAN single point with electric field gradients on a coarser k-mesh as a check (8 atoms, 1,512 k-points): 90 s on 4 vCPUs (Intel Xeon).", "r²SCAN single point (8 atoms, 784 k-points): 36 s on 4 vCPUs (AMD EPYC).", "Together these used 14 vCPU-minutes."]}}